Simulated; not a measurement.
{"formula": "TiVGeC", "space_group": "P6_3mc", "property": "orbital make-up of the electronic states", "method": {"name": "r²SCAN, with Löwdin's projections of the states", "program": "our DFT code", "known_error": "In our tests on 61 crystals, our DFT code and VASP agreed within 0.05 eV on a centre and 1 point on a share nine times in ten, but another choice of orbitals often changes a share by 10 to 60% of itself, and typically moves a centre by 0.1 eV, or by 0.3 for an early metal's d and 0.7 for a metal's p."}, "notes": ["Our DFT code projects the states on free atoms' orbitals, made orthogonal by Löwdin's method, and our own script averages over energy, so counts and shares are approximate.", "A shell's centre is the mean energy of the middle 80% of its filled states, over all its element's atoms, and its marks are the means around their 10% and 90% points. Its count includes its share of the bonds, so a formally empty shell has one too.", "Energies are from the Fermi level, and states are counted down to −17 eV. A shell may have gaps between its marks, so its centre is a mean and needn't be a level. Weight in a distant band can pull a mark far out, and the centre too.", "Densities of states are of both spins, and are converged to about 5%, except beside narrow peaks and in dips. Those at the Fermi level are averaged over about 0.1 eV, so beside a steep edge they take in its tail.", "The rest of the states lies in shells that aren't named, such as most elements' outer s, or in no orbital, as between the atoms. Most metals' empty p shells aren't projected on, so their neighbours' counts and shares take in part of that weight."], "caution": "The crystal's structure or ground state is in some doubt; see the notes after the results.", "structure": {"cell": {"a": 3.031, "c": 12.557}, "sites": [["Ti", "2b", "1/3", "2/3", 0], ["V", "2b", "1/3", "2/3", 0.3216], ["Ge", "2b", "1/3", "2/3", 0.6657], ["C", "2a", 0, 0, 0.4064]], "relaxed_in": "r²SCAN", "starting_structure": "a calculated one from the Open Quantum Materials Database"}, "values": {"filled_shells": {"Ti 3d": {"electrons_per_atom": 2.9, "centre_eV": -2.8, "lower_mark_eV": null, "upper_mark_eV": -0.5}, "V 3d": {"electrons_per_atom": 3.9, "centre_eV": -2.62, "lower_mark_eV": -6.5, "upper_mark_eV": -0.3}, "Ge 4s": {"electrons_per_atom": 1.5, "centre_eV": -8.96, "lower_mark_eV": -11.4, "upper_mark_eV": -4.8}, "Ge 4p": {"electrons_per_atom": 2.9, "centre_eV": -3.56, "lower_mark_eV": null, "upper_mark_eV": -1.6}, "C 2p": {"electrons_per_atom": 3.3, "centre_eV": -4.16, "lower_mark_eV": -5.6, "upper_mark_eV": -3.0}}, "states_at_the_fermi_level_per_eV_per_atom": 0.43, "mean_states_per_eV_per_atom_in_ranges_from_the_fermi_level": {"−1.5 to 0 eV": 0.39, "−0.3 to 0 eV": 0.5, "0 to 0.3 eV": 0.46, "0 to 1.5 eV": 0.72}, "shares_at_the_fermi_level_percent": {"V 3d": 51, "Ti 3d": 30, "Ge 4p": 11, "C 2p": 3, "Ge 4s": 1, "the rest": 3}, "states_at_the_fermi_level_per_eV_per_atom_of_its_element": {"Ti 3d": 0.52, "V 3d": 0.88, "Ge 4s": 0.019, "Ge 4p": 0.19, "C 2p": 0.055}}, "ground_state": {"method": "r²SCAN", "program": "our DFT code", "energy_above_hull_meV_per_atom": 11, "magnetic_order": "ferromagnetic", "kind_of_order_is_decided_in_this_method": false}, "notes_on_the_results": {"notes": ["Part of Ti 3d lies far down, among the s bands, which pull its lower mark down to −7.4 eV, so that isn't given as a value.", "Part of Ge 4p lies far down, among the s bands, which pull its lower mark down to −8.0 eV, so that isn't given as a value.", "Within 1.5 eV of the Fermi level the density of states, per eV and atom and averaged over about 0.1 eV, is highest (1.09) at +1.30 eV. Within 1.5 eV of the Fermi level it is lowest (0.29) at −1.00 eV.", "The remaining notes are on the crystal's structure and ground state.", "The magnetic order is undecided, since the lowest states are too close to rank with confidence. DFT often gives a metal weak moments that the real one lacks, so this one's may not be real."]}, "run_times": {"this_property": ["Our DFT code, r²SCAN single point with density of states (8 atoms, 507 k-points, 3,750-point k-mesh for the density of states, spin-polarised): 26 s on 16 vCPUs (AMD EPYC)."]}}